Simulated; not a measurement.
{"fragment": "CH3C(CH)(CH2)NH2", "formula": "C4H8N", "face": "Pt(111)", "about": "Part of a network of reactions for the thermal atomic layer deposition of Pt on itself. The slab was cut from the crystal at rev-vdW-DF2's lattice (a = 3.954 Å), and is 6.8 Å thick, with its lowest 50% of atoms held. In rev-vdW-DF2's tests of this slab with Cl, CO and an adatom, a finer k-mesh than the energies' moved an energy of adsorption by up to 0.02 eV (1.5%), a wider cell (where the site was the same) by 0.03 eV (1.7%), and more held layers by 0.04 eV (2.7%), where the percentages are of those energies' mean size.", "method": "Plane-wave PAW DFT. rev-vdW-DF2 made the structures and vibrations, from starts that learned potentials proposed, and r²SCAN+rVV10, optB88-vdW and RPBE are single points on those structures. optB88-vdW is close kin to rev-vdW-DF2, so their agreement shows little, and RPBE has no dispersion, so it binds large fragments too weakly. A star marks what is adsorbed. Each fragment is alone in its cell on a clean face, where a film that grows is crowded and rough. Energies are electronic, with no zero-point energy unless they say so. The slab is Pt76, with its lowest 38 atoms held, in a cell of 1.29 nm² by 25 Å, with a dipole correction. Its k-mesh is 2×2 shifted for structures and 3×3 shifted for energies, which are extrapolated from a Gaussian smearing of 0.2 eV. Each energy had a search for lower electronic states. rev-vdW-DF2's also tested for a magnet, and the other methods have spin only where it found one. Free molecules and solids were relaxed in rev-vdW-DF2 too, in cells and meshes of their own, and each method has one cutoff for them and the slab. Atoms count as bonded within 1.22 times the sum of their covalent radii plus 0.1 Å, and hollows of different stacking aren't told apart. Wavenumbers are with the slab held still, so by the reduced mass the stretch of a bond to one of its atoms is too low, by up to about half where that atom is much the lighter.", "search": "The learned potential PET-MAD relaxed 112 starts, which were made by docking it at random sites. It then tried 96 changes to the lowest. Another learned potential relaxed 144 more starts. DFT relaxed 5 of the proposed structures.", "known_errors": ["Against 9 binding energies of H, O and small molecules on Ru, Rh and Ir, derived from measurements, the mean absolute error was 0.33 eV (29% of the mean size) in rev-vdW-DF2, 0.49 (43%) in r²SCAN+rVV10, 0.33 (29%) in optB88-vdW and 0.29 (25%) in RPBE. In rev-vdW-DF2, all of them were too strong. RPBE's error is mostly that of NH₃ and two alkanes, which it binds too weakly or not at all. In rev-vdW-DF2, 7 differences between them of over 0.2 eV (0.61 on average) were 25% off, and 100% had the right sign. So rev-vdW-DF2 missed our pass mark (0.2 eV and 25%, with differences under 50% off and 85% right in sign). Trends between faces are barely tested. No measured case had a halogen, a precursor or a large ligand, or was on Mo or a compound.", "A random 75 early fragments were searched again, about three times as hard and from another seed. In rev-vdW-DF2 that found a state over 0.1 eV lower (3% of a mean formation energy) in 6 of them, by at most 0.8 eV. The larger ones among them had had about 50 to 65 starts on PET-MAD, where later ones have 112."], "first_starts_that_became_something_else_on_PET-MAD": {"cyclo[C(CH3)(NH2)CH2CH]*": 11, "cyclo[C(CH2)(CH3)CHNH2]*": 5, "CH3C(NH2)CHCH2*": 4, "cyclo[C(CH2)(NH2)CH2CH2]*": 2, "others": 1}, "formation_energy_eV": {"reaction": "4 CH4(g) + NH3(g) → CH3C(CH)(CH2)NH2* + 5.5 H2(g)", "rev-vdW-DF2": 2.69, "r²SCAN+rVV10": 2.78, "optB88-vdW": 2.75, "RPBE": 4.8, "range": "2.11 eV, 65% of their mean size (0.09 eV without RPBE)", "signs": "agree"}, "in_rev-vdW-DF2": {"bonded": "C to 2 Pt; C to 1 Pt; N to 1 Pt", "bonds_to_the_slab_Å": {"C1–Pt(s)": [2.01, 2.12], "C4–Pt(s)": [2.1], "N11–Pt(s)": [2.09]}, "own_bonds_Å": {"C1–C3": 1.55, "C3–C4": 1.55, "C3–C7": 1.53, "C3–N11": 1.49}, "bader_charge_e": 0.1, "bader_charges_e": {"C1": -0.17, "C3": 0.33, "C4": -0.07, "C7": 0.01, "N11": -0.92}, "work_function_eV": {"clean": 5.95, "with_it": 4.75}, "d_band_centre_of_the_bonded_atoms_when_clean_eV": -2.18, "largest_move_of_a_slab_atom_Å": 0.29, "wavenumbers_cm-1": "135 146 178 243 254 291 344 410 517 542 601 635 706 750 765 782 883 905 1002 1019 1035 1065 1122 1177 1214 1241 1353 1390 1432 1441 1553 2914 2934 2961 3003 3008 3021 3295 3375", "poses_and_their_eV_above_it_on_the_structures_mesh": [["C to 2 Pt; C to 1 Pt; N to 1 Pt", 0.0], ["C to 2 Pt; C to 1 Pt; N to 1 Pt", 0.11], ["C to 2 Pt; C to 1 Pt; N to 1 Pt", 0.17], ["C to 1 Pt (×2); N to 1 Pt", 0.32], ["C to 2 Pt; C to 1 Pt", 0.39]], "structure_Å": "C1 0.00 0.00 1.66; H2 0.60 -0.67 2.30; C3 -1.08 0.75 2.48; C4 -2.53 0.26 2.20; H5 -2.64 -0.78 2.53; H6 -3.24 0.89 2.76; C7 -0.79 0.62 3.98; H8 -1.52 1.19 4.58; H9 -0.83 -0.43 4.29; H10 0.23 1.00 4.20; N11 -1.04 2.18 2.08; H12 -1.83 2.71 2.48; H13 -0.16 2.62 2.36; Pt(s) -0.74 -0.91 0.02; Pt(s) 1.34 0.87 0.27; Pt(s) -3.24 0.34 0.22; Pt(s) -1.14 2.22 -0.01"}, "run_times": ["a search for a fragment's poses with the learned potential PET-MAD (89 atoms): 721 s on 16 vCPUs (Intel Xeon).", "relaxations with a learned potential, and not DFT (89 atoms): 22 s on one shared H100.", "rev-vdW-DF2 relaxation of a slab, 6 runs (76 to 89 atoms): 85 to 885 s each on 16 vCPUs (AMD EPYC, Intel Xeon).", "rev-vdW-DF2 single point on a slab, with a search for lower electronic states, 3 runs (76 to 89 atoms): 26 to 1,761 s each on 16 vCPUs (AMD EPYC, Intel Xeon).", "r²SCAN+rVV10 single point on a slab, with a search for lower electronic states, 2 runs (76 to 89 atoms): 201 to 881 s each on 16 vCPUs (AMD EPYC, Intel Xeon).", "optB88-vdW single point on a slab, with a search for lower electronic states, 2 runs (76 to 89 atoms): 106 to 128 s each on 16 vCPUs (AMD EPYC, Intel Xeon).", "RPBE single point on a slab, with a search for lower electronic states, 2 runs (76 to 89 atoms): 74 to 88 s each on 16 vCPUs (AMD EPYC, Intel Xeon).", "rev-vdW-DF2 force constants of an adsorbate by finite differences in the DFT code, 3 runs (89 atoms): 508 to 801 s each on 16 vCPUs (AMD EPYC)."]}